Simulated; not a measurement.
{"formula": "C14H14N4O3", "space_group": "P-1", "property": "band gap", "method": {"name": "HSE06, without phonons or spin–orbit coupling, but for the values that name the coupling", "program": "dft", "known_error": ""}, "notes": ["Coordinates of k are in the reciprocal axes of the conventional cell."], "structure": {"cell": {"a": 6.586, "b": 7.177, "c": 13.981, "alpha": 99.23, "beta": 101.98, "gamma": 91.65}, "sites": [["C", "2i", 0.0307, 0.1504, 0.2374], ["C", "2i", 0.0524, 0.6708, 0.3183], ["C", "2i", 0.0655, 0.6372, 0.2196], ["C", "2i", 0.0665, 0.1725, 0.3417], ["C", "2i", 0.1829, 0.0772, 0.1893], ["C", "2i", 0.2002, 0.8253, 0.915], ["C", "2i", 0.2211, 0.6299, 0.3887], ["C", "2i", 0.2371, 0.5632, 0.1869], ["C", "2i", 0.2542, 0.1251, 0.3957], ["C", "2i", 0.3698, 0.0283, 0.2439], ["C", "2i", 0.3961, 0.5563, 0.3578], ["C", "2i", 0.403, 0.5232, 0.258], ["C", "2i", 0.4089, 0.751, 0.9507], ["C", "2i", 0.4052, 0.0526, 0.3466], ["H", "2i", 0.0841, 0.2708, 0.6602], ["H", "2i", 0.0782, 0.7527, 0.9404], ["H", "2i", 0.1567, 0.0587, 0.1093], ["H", "2i", 0.201, 0.9778, 0.9413], ["H", "2i", 0.2234, 0.7182, 0.6567], ["H", "2i", 0.2381, 0.5383, 0.1086], ["H", "2i", 0.2802, 0.1465, 0.4758], ["H", "2i", 0.4064, 0.5978, 0.9288], ["H", "2i", 0.4523, 0.7825, 0.0316], ["H", "2i", 0.4872, 0.9704, 0.2058], ["H", "2i", 0.4498, 0.9857, 0.6109], ["H", "2i", 0.5296, 0.816, 0.9216], ["H", "2i", 0.4612, 0.5348, 0.7649], ["H", "2i", 0.5242, 0.5225, 0.4136], ["O", "2i", 0.0977, 0.3397, 0.9409], ["O", "2i", 0.1546, 0.7937, 0.8082], ["O", "2i", 0.2587, 0.2477, 0.8233], ["N", "2i", 0.0743, 0.7306, 0.517], ["N", "2i", 0.0906, 0.7542, 0.6137], ["N", "2i", 0.1085, 0.3138, 0.853], ["N", "2i", 0.2311, 0.6561, 0.491]], "relaxed_in": "r²SCAN+rVV10", "starting_structure": "a measured one from the Crystallography Open Database"}, "values": {"band_gap_eV": 2.2, "gap_type": "indirect", "valence_top_at": "zone-boundary point k = (0, 0, 0.5)", "conduction_bottom_at": "zone-boundary point k = (0.5, 0, 0)", "least_direct_gap_eV": 2.27, "least_direct_gap_at": "zone-boundary point k = (0, 0, 0.5)", "band_gap_with_spin_orbit_eV": 2.2}, "ground_state": {"method": "r²SCAN+rVV10", "program": "dft", "energy_above_hull_meV_per_atom": 351, "band_gap_eV": 1.47, "magnetic_order": "none"}, "notes_on_the_results": {"notes": ["Spin–orbit coupling doesn't change the gap in r²SCAN on this structure, and so is taken not to change HSE06's.", "The remaining notes are on the crystal's structure and ground state.", "Its volume ends 8% smaller than in the measured structure from which it began. The calculation leaves out thermal and zero-point expansion."]}, "run_times": {"this_property": ["HSE06 single point with band energies (70 atoms, 18 k-points, bands at 6 k-points): 57 s on 32 vCPUs (Intel Xeon).", "r²SCAN single point, 2 runs (70 atoms): 12 s (24 k-points) and 55 s (72 k-points) on 16 vCPUs (Intel Xeon).", "r²SCAN single point with band energies, 3 runs (70 atoms, 24 k-points): from 20 s (bands at 15 k-points) to 57 s (bands at 103 k-points) on 16 vCPUs (Intel Xeon), summing to 1.8 min.", "r²SCAN+SOC single point with band energies (70 atoms, 24 k-points, with a search for the band edges over many further k-points): 52 s on 16 vCPUs (Intel Xeon).", "Together these used 91 vCPU-minutes.", "Of these, the runs added for a study of the band edges with spin–orbit coupling (methods run: r²SCAN, r²SCAN+SOC) used 60 vCPU-minutes.", "A calculation may also rest on runs that weren't added for it."]}}